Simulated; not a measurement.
{"material": "Im-3m Nb(100) on Pnma GeSe(100)", "family": "metals on semiconductors and insulators", "design": {"substrate": "GeSe", "film": "Nb", "fit": 1}, "method": "One abrupt interface between two stoichiometric slabs in vacuum, at 0 K, with the film strained to the substrate. Indices are on the axes of each space group's standard setting. Each crystal was relaxed beforehand in r²SCAN+rVV10 in VASP. The learned potential PET-MAD ranked its faces and endings, and with D3 chose the arrangement, and but for magnetic metals and some other magnets set the film's thinning and inner displacements and each slab's far face, which DFT holds as they are. r²SCAN+rVV10 in our DFT code (PAW, 480 eV, dipole correction) relaxed up to 6 Å on each side of the interface, and the same atoms of each slab alone, for up to three pairs of endings. The values are those of the pair with the highest work of separation less the cost of its two cuts, which is the potential's less what the bare slabs gain in DFT. Band edges are those of the unstrained bulk crystals in HSE06, plus any spin–orbit shift from r²SCAN in VASP, lined up by the atoms' potentials in each slab's middle, and followed to the interface along any field there.", "check_against_measurements": {"summary": "The barriers were compared with published measurements on 249 pairs, whatever face was measured and with a pair's two barriers related by its measured gap, and were 0.45 eV off for electrons and 0.53 for holes (root mean square), with the largest misses on wide gaps. Their differences between two substrates under one metal beat predicting none, though for electrons only narrowly without the gaps of over 5 eV, but those between two metals on one substrate didn't: they were 0.44 eV off against 0.38, though 70% of those measured at 0.2 eV or more had the right sign. The works were compared with those of 62 pairs, mostly from liquid drops on ceramics or glass and then raised by 28% (the median by which the solid metals' calculated surface energies exceed their liquids' measured surface tensions), and were 0.76 J/m² too high on average, most of all on nitrides, SiC and diamond, and their differences were worse than predicting none (1.04 against 0.54 J/m²). The dipole is unchecked. Where two metals' barriers were calculated to differ by 0.65 eV or more, the measured difference was typically a third of that, so a ranking of metals is the calculation's, and may not hold in real contacts. The 25 electron barriers that were calculated at 0.6 eV or less, with 1.5 eV or more for holes, were 0.5 eV too low on average. About a fifth of the library was added after this comparison: most of its magnets, ordered alloys and semimetals, every crystal of over 24 atoms, and those with Pr, Nd or a noble gas. Eleven electron barriers with those metals, seven of them Cr's, were then 0.77 eV off, or 0.43 without Cr on BN, which was 2.2 eV too low. Three more were stopped unfinished.", "properties": {"electron barrier": {"bar": "missed, with an error in a change of substrate of 0.63 eV, against a bar of 0.40 and 1.31 for predicting no change", "least_change_taken_as_resolved": "0.65 eV"}, "hole barrier": {"bar": "missed, with an error in a change of substrate of 0.80 eV, against a bar of 0.40 and 1.71 for predicting no change", "least_change_taken_as_resolved": "0.8 eV"}}, "failed": {"a barrier's change between two metals on one substrate": "an error of 0.44 eV, against a bar of 0.40 and 0.38 for predicting no change", "work of separation": "an error in a change of 1.04 J/m², against a bar of 0.45 and 0.54 for predicting no change"}}, "known_limit": "Against measurements of liquid metals on crystals with a gap, this method's works of separation did worse than predicting no change. They are those of ideal, clean faces, and can be many times the measured ones, above all on diamond, SiC and nitrides.", "warnings": ["Nothing tests how far the two crystals would react in time, or whether this interface could be grown. Other faces, endings or oxygen contents can give very different values."], "caution": "Some of these results are doubtful; see the notes after them.", "substrate": {"formula": "GeSe", "space_group": "Pnma", "lattice_lengths_A": [10.904, 3.785, 4.571], "face": "(100)", "cells_in_the_ending": 1, "outer_planes_before_relaxing": "GeSe, GeSe at 2.6 Å", "on_the_relaxed_bare_face": "each element's outermost atom lies at a depth of 0.0 Å for Ge and 0.2 Å for Se", "hse06_gap_eV": 1.33, "r2scan_rvv10_gap_without_spin_orbit_coupling_eV": 1.04, "spin_orbit_coupling_included": true, "bare_ionisation_energy_eV": 4.96, "bare_electron_affinity_eV": 3.63}, "film": {"formula": "Nb", "space_group": "Im-3m", "lattice_lengths_A": [3.294, 3.294, 3.294], "face": "(100)", "cells_in_the_ending": 1, "outer_planes_before_relaxing": "Nb, Nb at 1.6 Å", "note": "The lattice lengths are the unstrained crystal's, and the bare levels the strained film's.", "bare_work_function_eV": 3.67}, "fit": "8 cells of Nb(100) on 5 of GeSe(100), with [01-1] along [001], in 86.5 Å² and 156 atoms; the film is strained by +1.6% and −1.9% in the plane and +0.4% along its normal", "values": {"electron_barrier_eV": 0.08, "hole_barrier_eV": 1.25, "work_of_separation_J_per_m2": 3.43, "shortest_distance_across_A": 2.48, "interface_dipole_eV": -0.04}, "standard_errors": {"electron_barrier_eV": 0.2, "hole_barrier_eV": 0.2, "interface_dipole_eV": 0.2}, "definitions": {"electron_barrier_eV": "The substrate's conduction edge less the Fermi level.", "hole_barrier_eV": "The Fermi level less the substrate's valence edge.", "work_of_separation_J_per_m2": "The energy to part the interface into two relaxed slabs, with the film still strained.", "shortest_distance_across_A": "The shortest distance between an atom of the substrate and one of the film.", "interface_dipole_eV": "How far joining raises the film's levels against the substrate's, from where a common vacuum level puts them.", "standard_errors": "Rough allowances for tied endings, a field in a slab, charge in r²SCAN's bands or a semimetal's gap on the k-mesh. They aren't statistical, and leave out the method's own error."}, "search": ["the learned potential PET-MAD, with D3's dispersion, relaxed 32 placings, and has a work of separation of 3.45 J/m² for this one", "GeSe ends, before relaxing and in one cell of its face, in GeSe, GeSe at 2.6 Å"], "other_endings": [], "bonding": "shortest distance across 2.48 Å (Nb–Ge, the film's atom first); contacts within 1.17 times their covalent radii and 0.7 Å of both atoms' shortest: Nb–Ge 28.9 per nm² at 2.48–2.92 Å, Nb–Se 19.6 per nm² at 2.55–3.03 Å", "structure": {"cell_A": [[0.0, 4.571, 0.0], [-18.927, 0.0, 0.0], [0.0, 0.0, 50.4]], "symbols": "Ge Se Se Ge Ge Se Se Ge Ge Se Se Ge Ge Se Se Ge Ge Se Se Ge Ge Se Se Ge Ge Se Se Ge Ge Se Se Ge Ge Se Se Ge Ge Se Se Ge Ge Se Se Ge Ge Se Se Ge Ge Se Se Ge Ge Se Se Ge Ge Se Se Ge Ge Se Se Ge Ge Se Se Ge Ge Se Se Ge Ge Se Se Ge Ge Se Se Ge Ge Se Se Ge Ge Se Se Ge Ge Se Se Ge Ge Se Se Ge Ge Se Se Ge Nb Nb Nb Nb Nb Nb Nb Nb Nb Nb Nb Nb Nb Nb Nb Nb Nb Nb Nb Nb Nb Nb Nb Nb Nb Nb Nb Nb Nb Nb Nb Nb Nb Nb Nb Nb Nb Nb Nb Nb Nb Nb Nb Nb Nb Nb Nb Nb Nb Nb Nb Nb Nb Nb Nb Nb", "substrate_atoms": 100, "positions_from_the_learned_potential_A": [[-12.31, 2.82, 6.96], [-14.2, 4.54, 7.17], [-12.3, 2.26, 9.44], [-14.2, 0.55, 9.65], [-12.3, 4.04, 12.48], [-14.2, 2.34, 12.75], [-12.3, 0.05, 14.97], [-14.2, 1.75, 15.24], [-12.3, 2.82, 17.93], [-14.2, 4.52, 18.2], [-12.3, 2.23, 20.43], [-14.2, 0.53, 20.69], [-12.3, 4.04, 23.38], [-14.2, 2.34, 23.65], [-12.3, 0.05, 25.88], [-14.2, 1.75, 26.15], [-12.27, 3.31, 28.39], [-14.27, 0.02, 29.16], [-12.47, 2.07, 31.04], [-13.78, 3.31, 32.57], [-8.52, 2.82, 6.96], [-10.41, 4.54, 7.17], [-8.52, 2.26, 9.44], [-10.41, 0.55, 9.65], [-8.52, 4.04, 12.48], [-10.41, 2.34, 12.75], [-8.52, 0.05, 14.97], [-10.41, 1.75, 15.24], [-8.52, 2.82, 17.93], [-10.41, 4.52, 18.2], [-8.52, 2.23, 20.43], [-10.41, 0.53, 20.69], [-8.52, 4.04, 23.38], [-10.41, 2.34, 23.65], [-8.52, 0.05, 25.88], [-10.41, 1.75, 26.15], [-8.48, 3.37, 28.6], [-10.4, 0.21, 29.21], [-8.97, 3.03, 32.39], [-11.29, 0.7, 32.56], [-4.74, 2.82, 6.96], [-6.63, 4.54, 7.17], [-4.73, 2.26, 9.44], [-6.63, 0.55, 9.65], [-4.73, 4.04, 12.48], [-6.62, 2.34, 12.75], [-4.73, 0.05, 14.97], [-6.62, 1.75, 15.24], [-4.73, 2.82, 17.93], [-6.62, 4.52, 18.2], [-4.73, 2.23, 20.43], [-6.62, 0.53, 20.69], [-4.73, 4.04, 23.38], [-6.62, 2.34, 23.65], [-4.73, 0.05, 25.88], [-6.62, 1.75, 26.15], [-4.76, 3.36, 28.6], [-6.62, 0.25, 29.45], [-4.3, 3.03, 32.39], [-6.63, 0.72, 32.4], [-0.95, 2.82, 6.96], [-2.84, 4.54, 7.17], [-0.95, 2.26, 9.44], [-2.84, 0.55, 9.65], [-0.95, 4.04, 12.48], [-2.84, 2.34, 12.75], [-0.95, 0.05, 14.97], [-2.84, 1.75, 15.24], [-0.95, 2.82, 17.93], [-2.84, 4.52, 18.2], [-0.95, 2.23, 20.43], [-2.84, 0.53, 20.69], [-0.95, 4.04, 23.38], [-2.84, 2.34, 23.65], [-0.95, 0.05, 25.88], [-2.84, 1.75, 26.15], [-0.97, 3.31, 28.39], [-2.84, 0.21, 29.2], [-0.77, 2.07, 31.04], [-1.98, 0.7, 32.55], [-16.09, 2.82, 6.96], [-17.98, 4.54, 7.17], [-16.09, 2.26, 9.44], [-17.98, 0.55, 9.65], [-16.09, 4.04, 12.48], [-17.98, 2.34, 12.75], [-16.09, 0.05, 14.97], [-17.98, 1.75, 15.24], [-16.09, 2.82, 17.93], [-17.98, 4.52, 18.2], [-16.09, 2.23, 20.43], [-17.98, 0.53, 20.69], [-16.09, 4.04, 23.38], [-17.98, 2.34, 23.65], [-16.09, 0.05, 25.88], [-17.98, 1.75, 26.15], [-16.09, 3.16, 28.27], [-17.9, 0.02, 29.15], [-16.1, 0.96, 32.47], [-18.41, 3.31, 32.57], [-16.09, 3.12, 43.44], [-13.72, 3.12, 41.96], [-13.72, 0.84, 40.3], [-13.72, 3.12, 38.63], [-13.72, 0.86, 37.0], [-13.71, 3.18, 35.39], [-13.73, 0.96, 33.71], [-1.89, 3.12, 43.44], [-18.45, 3.12, 41.96], [-18.45, 0.84, 40.3], [-18.45, 3.12, 38.63], [-18.46, 0.86, 37.0], [-18.48, 3.18, 35.39], [-18.46, 0.96, 33.71], [-18.45, 0.83, 43.44], [-16.09, 0.83, 41.96], [-16.08, 3.12, 40.3], [-16.08, 0.84, 38.63], [-16.09, 3.16, 36.99], [-16.1, 0.91, 35.37], [-16.1, 3.23, 33.69], [-6.62, 3.12, 43.44], [-4.26, 3.12, 41.96], [-4.25, 0.84, 40.3], [-4.25, 3.12, 38.63], [-4.28, 0.81, 36.97], [-4.28, 3.07, 35.34], [-4.32, 0.75, 33.64], [-4.26, 0.83, 43.44], [-1.89, 0.83, 41.96], [-1.89, 3.12, 40.3], [-1.89, 0.84, 38.63], [-1.91, 3.11, 36.98], [-1.93, 0.81, 35.37], [-1.94, 3.05, 33.66], [-11.35, 3.12, 43.44], [-8.99, 3.12, 41.96], [-8.98, 0.84, 40.3], [-8.99, 3.12, 38.63], [-8.98, 0.81, 36.97], [-8.98, 3.07, 35.34], [-8.95, 0.75, 33.64], [-8.99, 0.83, 43.44], [-6.62, 0.83, 41.96], [-6.62, 3.12, 40.3], [-6.62, 0.84, 38.63], [-6.63, 3.09, 36.96], [-6.63, 0.77, 35.33], [-6.63, 3.01, 33.63], [-13.72, 0.83, 43.44], [-11.35, 0.83, 41.96], [-11.35, 3.12, 40.3], [-11.35, 0.84, 38.63], [-11.34, 3.11, 36.99], [-11.34, 0.81, 35.38], [-11.33, 3.05, 33.67]], "relaxed_positions_A": [[-12.31, 2.82, 6.96], [-14.2, 4.54, 7.17], [-12.3, 2.26, 9.44], [-14.2, 0.55, 9.65], [-12.3, 4.04, 12.48], [-14.2, 2.34, 12.75], [-12.3, 0.05, 14.97], [-14.2, 1.75, 15.24], [-12.3, 2.82, 17.93], [-14.2, 4.52, 18.2], [-12.3, 2.23, 20.43], [-14.2, 0.53, 20.69], [-12.3, 4.04, 23.38], [-14.2, 2.34, 23.65], [-12.3, 0.05, 25.88], [-14.2, 1.75, 26.15], [-12.25, 3.28, 28.39], [-14.27, 0.03, 29.06], [-12.45, 2.1, 31.02], [-13.78, 3.31, 32.55], [-8.52, 2.82, 6.96], [-10.41, 4.54, 7.17], [-8.52, 2.26, 9.44], [-10.41, 0.55, 9.65], [-8.52, 4.04, 12.48], [-10.41, 2.34, 12.75], [-8.52, 0.05, 14.97], [-10.41, 1.75, 15.24], [-8.52, 2.82, 17.93], [-10.41, 4.52, 18.2], [-8.52, 2.23, 20.43], [-10.41, 0.53, 20.69], [-8.52, 4.04, 23.38], [-10.41, 2.34, 23.65], [-8.52, 0.05, 25.88], [-10.41, 1.75, 26.15], [-8.48, 3.32, 28.44], [-10.36, 0.2, 29.11], [-8.98, 3.05, 32.43], [-11.31, 0.71, 32.55], [-4.74, 2.82, 6.96], [-6.63, 4.54, 7.17], [-4.73, 2.26, 9.44], [-6.63, 0.55, 9.65], [-4.73, 4.04, 12.48], [-6.62, 2.34, 12.75], [-4.73, 0.05, 14.97], [-6.62, 1.75, 15.24], [-4.73, 2.82, 17.93], [-6.62, 4.52, 18.2], [-4.73, 2.23, 20.43], [-6.62, 0.53, 20.69], [-4.73, 4.04, 23.38], [-6.62, 2.34, 23.65], [-4.73, 0.05, 25.88], [-6.62, 1.75, 26.15], [-4.76, 3.31, 28.44], [-6.62, 0.17, 29.27], [-4.28, 3.05, 32.43], [-6.63, 0.76, 32.44], [-0.95, 2.82, 6.96], [-2.84, 4.54, 7.17], [-0.95, 2.26, 9.44], [-2.84, 0.55, 9.65], [-0.95, 4.04, 12.48], [-2.84, 2.34, 12.75], [-0.95, 0.05, 14.97], [-2.84, 1.75, 15.24], [-0.95, 2.82, 17.93], [-2.84, 4.52, 18.2], [-0.95, 2.23, 20.43], [-2.84, 0.53, 20.69], [-0.95, 4.04, 23.38], [-2.84, 2.34, 23.65], [-0.95, 0.05, 25.88], [-2.84, 1.75, 26.15], [-1.0, 3.28, 28.38], [-2.89, 0.19, 29.11], [-0.8, 2.1, 31.02], [-1.96, 0.71, 32.55], [-16.09, 2.82, 6.96], [-17.98, 4.54, 7.17], [-16.09, 2.26, 9.44], [-17.98, 0.55, 9.65], [-16.09, 4.04, 12.48], [-17.98, 2.34, 12.75], [-16.09, 0.05, 14.97], [-17.98, 1.75, 15.24], [-16.09, 2.82, 17.93], [-17.98, 4.52, 18.2], [-16.09, 2.23, 20.43], [-17.98, 0.53, 20.69], [-16.09, 4.04, 23.38], [-17.98, 2.34, 23.65], [-16.09, 0.05, 25.88], [-17.98, 1.75, 26.15], [-16.09, 3.16, 28.23], [-17.91, 0.03, 29.07], [-16.09, 0.96, 32.45], [-18.4, 3.31, 32.55], [-16.1, 3.12, 43.45], [-13.73, 3.13, 41.97], [-13.73, 0.84, 40.31], [-13.73, 3.13, 38.64], [-13.73, 0.86, 37.02], [-13.72, 3.17, 35.39], [-13.74, 0.95, 33.71], [-1.9, 3.12, 43.45], [-18.46, 3.13, 41.97], [-18.46, 0.84, 40.31], [-18.46, 3.13, 38.64], [-18.46, 0.86, 37.02], [-18.47, 3.17, 35.39], [-18.45, 0.95, 33.71], [-18.46, 0.84, 43.45], [-16.09, 0.84, 41.97], [-16.09, 3.13, 40.31], [-16.09, 0.84, 38.64], [-16.09, 3.15, 37.02], [-16.09, 0.89, 35.37], [-16.09, 3.18, 33.7], [-6.63, 3.12, 43.45], [-4.26, 3.13, 41.97], [-4.26, 0.84, 40.31], [-4.26, 3.13, 38.64], [-4.27, 0.82, 37.0], [-4.27, 3.09, 35.35], [-4.3, 0.79, 33.67], [-4.27, 0.84, 43.45], [-1.9, 0.84, 41.97], [-1.9, 3.13, 40.31], [-1.9, 0.84, 38.64], [-1.9, 3.12, 37.01], [-1.91, 0.83, 35.38], [-1.92, 3.07, 33.66], [-11.36, 3.12, 43.45], [-9.0, 3.13, 41.97], [-8.99, 0.84, 40.31], [-8.99, 3.13, 38.64], [-8.99, 0.82, 37.0], [-8.99, 3.09, 35.35], [-8.96, 0.79, 33.67], [-9.0, 0.84, 43.45], [-6.63, 0.84, 41.97], [-6.63, 3.13, 40.31], [-6.63, 0.84, 38.64], [-6.63, 3.11, 37.01], [-6.63, 0.8, 35.36], [-6.63, 3.05, 33.63], [-13.73, 0.84, 43.45], [-11.36, 0.84, 41.97], [-11.36, 3.13, 40.31], [-11.36, 0.84, 38.64], [-11.36, 3.12, 37.01], [-11.35, 0.83, 35.38], [-11.34, 3.07, 33.66]], "largest_force_eV_per_A": 0.064}, "notes_on_the_results": {"warnings": ["The Fermi level has reached r²SCAN's own conduction band, whose carriers hold it back, so the barriers are less sure. The edges are read just behind the relaxed atoms.", "The joined cell has rearranged, moving an atom of Ge in GeSe by 2.1 Å, and another search could end elsewhere.", "The calculated cell of GeSe differs in shape from its measured one by over 5%, so the fit and the strains may not be the real crystal's."]}, "run_times": ["structure search with the learned potential PET-MAD and D3 (156 atoms): 288 s on 16 vCPUs (AMD EPYC).", "r²SCAN+rVV10 potentials and edges of a bulk crystal in our DFT code (8 atoms): 7 s on 16 vCPUs (AMD EPYC).", "HSE06 band edges of a bulk crystal in our DFT code (8 atoms): 10 s on 16 vCPUs (AMD EPYC).", "r²SCAN+rVV10 relaxation of a slab in our DFT code, 3 runs (56 to 156 atoms): 101 to 1,036 s each on 16 vCPUs (AMD EPYC).", "r²SCAN+rVV10 single point of a slab in our DFT code (156 atoms): 286 s on 60 vCPUs (AMD EPYC).", "r²SCAN+rVV10 single point of a slab in our DFT code, 2 runs (56 to 100 atoms): 68 to 176 s each on 16 vCPUs (AMD EPYC)."]}